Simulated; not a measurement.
{"property": "core-level binding energies and their shifts (XPS)", "surface": "amorphous SiO₂ with 4.1 OH per nm²", "species": "What this step leaves on the surface.", "step": "Later ligand exchange, on amorphous SiO₂ with 4.1 OH per nm²: first Ru(EtCp)(dmpd) binds at O–H and loses dmpd as Hdmpd; and in this step the grafted group loses EtCp as EtCpH to another O–H", "equation": "O–H* + O–Ru(EtCp)* → (O)₂Ru* + EtCpH", "notation": "A star marks what is bound to the surface. The atoms before a grafted atom count the surface's hydrogens that its ligands have taken, and it may be bonded to more. EtCp is ethylcyclopentadienyl and dmpd is 2,4-dimethylpentadienyl.", "molecules": ["Ru(EtCp)(dmpd), (2,4-dimethylpentadienyl)(ethylcyclopentadienyl)ruthenium (DER)", "EtCpH, 1-ethylcyclopentadiene"], "structure_from": "r²SCAN+rVV10 in our DFT code relaxed it, after a search with a learned potential. Nothing here shows that the step occurs, and the product may have lower forms.", "slab": "The slab was cut from a glass that the learned potential PET-MAD-S 1.6 quenched from the melt, and that r²SCAN+rVV10 relaxed to zero stress. Its lower part is held, and the cut bonds there are capped with H or OH. That potential chose which silanols to condense, and annealed the top, and r²SCAN+rVV10 then chose among several forms. Here its cell has 60 O, 29 Si, 10 H and Ru in all, on 1.45 nm², which makes 0.69 of the added species per nm². This is one patch of 1.5 nm² of one glass, whose sites differ from each other and from other patches'. It has strained small rings, and hollows about 5 Å deep. The clean face is metastable, as a rearranged form of a slab of 101 atoms lies about 1.6 eV lower in r²SCAN+rVV10.", "definition": "A binding energy is the energy that takes one electron out of that atom's core shell, with the other electrons relaxed and the nuclei held, as in the main line of an X-ray photoelectron spectrum (XPS). It counts from the clean face's vacuum level, with the substrate's own lines held where they are on the clean face, as spectra are aligned in practice. A measured spectrum counts from the sample's Fermi level, and so lies several eV lower, so it's the distances between the lines here, the substrate's included, that compare with one. A shift is this line less the other, so that a positive one is a higher binding energy. Its initial-state part is the change in the depth of the shell's Kohn–Sham level without a hole, and its final-state part is the rest, which is negative where the hole is better screened. Satellites, multiplets and vibrations are left out.", "method": "Plane-wave PAW DFT in VASP 6.6.1, in r²SCAN, HSE06 and PBEsol, all on that one structure, with a cutoff of 450 eV, real-space projectors, Gaussian smearing of 0.05 eV, the Γ point, and the Coulomb kernel cut off across the vacuum. The PAW files are O, Si_GW, H and Ru. Each energy is the difference of two self-consistent total energies, with and without the hole (ΔSCF). The hole is spherical and has no spin, and the rest of the core is frozen. The runs are spin-polarised, with the total moment held at 4 μB. The electron leaves the slab. Our own classical correction turns the thin slab, with a hole in every cell, into a thick solid with one hole. It treats the hole as a charge in a layered dielectric (after Komsa and Pasquarello, Phys. Rev. Lett. 110, 095505, 2013), whose permittivity is the slab's own answer to a field in r²SCAN. With a hole the bands' fillings are held, with few or no empty bands, so VASP's warnings of too few bands and of their order are expected. The energy is minimised until a step gains under 3 meV, or for at most 21 steps (twice, if those still gain over 30), in PBEsol from the ground state's orbitals, and then in each other functional from the last one's. That aims at the state which grows out of the ground state, though where the hole pulls an empty level down, electrons can drift into it. Charges are Bader's, from critic2, and count the hole's own. They're only a rough guide to a shift, since a hole makes its atom's basin swell, and the border between two atoms of one element moves easily. So a species' gain of Bader electrons overstates what the hole draws from the slab, most of all where its atom is bonded to the surface. A bond here is a distance within about 0.4 Å of the sum of two covalent radii.", "scale": "The calculation gives only differences, so each functional is made to match one measured line of each element, which no shift depends on: Ru 3d5/2 at 280 eV from the Fermi level in ruthenium (as given by the X-Ray Data Booklet), with HSE06 made to match r²SCAN on RuCp2 gas instead; O 1s at 539.9 eV in H2O gas (as given by Ozaki et al., 2016); Si 2p3/2 at 107.1 eV in SiH4 gas (our estimate from the 107.3 eV that Ozaki et al., 2016 give for Si 2p, which we take for the doublet's centre). ", "known_errors": "Our lab check was on OH, water and small molecules on oxides, half of them on TiO₂. r²SCAN missed 14 measured shifts between two lines of one element in one sample by 0.30 eV on average, or 11% of their mean size (HSE06 by 0.31 eV and PBEsol by 0.29 eV), and by 1.1 at most, and had the right sign in 14 of the 14 of 0.2 eV or more. It missed 4 distances between lines of unlike elements by 0.34 eV on average, or 0.16% (HSE06 by 0.26 eV and PBEsol by 0.53 eV), and by 0.5 at most. That met our own marks. It had no case like this one, with such a species on this sort of substrate, so these values' errors may be larger. A transition metal's own line in a compound is less sure: r²SCAN missed 6 measured shifts of Ti, Cr, Fe and Co between gases by 0.45 eV on average, or 18% (HSE06 by 0.30 eV). The scale of Ru is set in a metallic crystal, and carries over to other materials less well. On such scales r²SCAN's binding energies of gases were off from measurements by -0.1 to +0.1 eV for Sn, -1.2 to -0.3 eV for Ti, -1.1 to -0.3 eV for Cr, +0.3 to +0.4 eV for Fe and +0.2 to +0.9 eV for Co (at most 0.3%), and no other element was tested. A distance between such a line and another element's has that error too, and shifts between like compounds should be surer. On the molecules by which we chose the PAW files, r²SCAN's shifts differed on average from those of all-electron PySCF, whose whole core relaxes, by 0.34 eV for Ru (5%; 3 molecules; 0.07 eV in the final-state part alone), 0.03 eV for O (2%; 8 molecules; 0.05 eV in the final-state part alone) and 0.18 eV for Si (7%; 6 molecules; 0.11 eV in the final-state part alone). In tests on a few insulators and semiconductors, a line moved by 0.03 eV on average and 0.16 at most with the holes twice as far apart, at the same coverage (21 holes, in PBEsol); by 0.03 eV on average and 0.10 at most with a thicker slab (9 holes, in PBEsol); by 0.01 eV on average and 0.08 at most with a finer k-mesh (15 holes, in PBEsol); by 0.03 eV on average and 0.13 at most with a cutoff of 600 eV and exact projectors (9 holes, in r²SCAN). Between our thin slabs of one compound, the distance of the substrate's own lines from each other varies by up to about 0.4 eV (0.7 in SrTiO₃). No shift of a surface species from a free molecule was checked against measurements, and such a one also has the error of the face's vacuum level. The lines are for this coverage, and include the field of the species in the other cells. In three PBEsol tests outside metals, a quarter of the coverage moved a line by 0.14 to 0.37 eV, or 14 to 27% of the species' change to the vacuum level. A line also depends on its structure: bonds 0.02 Å shorter moved one molecule's Hf 4f by 0.22 eV.", "substrate": {"about": "Its own lines are of a hole on one atom near the clean slab's middle, which is only 5 Å under its outermost atoms, moved by their initial-state shifts to the mean of that element's atoms there.", "binding_energy_eV": {"Si 2p3/2": {"r²SCAN": 108.86, "HSE06": 108.91, "PBEsol": 108.59}, "O 1s": {"r²SCAN": 538.2, "HSE06": 538.17, "PBEsol": 538.16}}, "standard_deviation_of_those_atoms'_levels_in_r²SCAN_eV": {"Si": 0.18, "O": 0.16}, "electronic_permittivity_in_the_slab's_middle_in_r²SCAN": 2.3, "change_of_the_vacuum_level_from_the_clean_face's_in_r²SCAN_eV": -0.09}, "lines": [{"line": "Ru 3d5/2", "atom": "Ru1", "which_is": "Ru, bonded to 3 O of the surface", "atoms_like_it_with_itself": 1, "bond_lengths_ang": {"surface O": [1.93, 1.99, 2.43]}, "height_over_the_clean_face's_outermost_heavy_atom_ang": -0.6, "doubt": "Its energy was slow to settle, probably as electrons drifted into a level that the hole pulls down. So every functional's value may include some or all of that transfer, and a measured line may be split, or lie higher. The atom has a moment, so its measured line is split by the hole's spin, and this is only about the mean of those parts. The functionals differ by over 1 eV, which is far more than usual.", "binding_energy_eV": {"r²SCAN": 288.76, "HSE06": 289.21, "PBEsol": 288.15}, "shifts": [{"from": "free Ru(EtCp)(dmpd)'s Ru bonded to 10 C", "eV": {"r²SCAN": 3.14, "HSE06": 3.59, "PBEsol": 2.61}, "initial-state_part_in_r²SCAN_eV": 2.46, "final-state_part_in_r²SCAN_eV": 0.68}], "in_r²SCAN": {"bader_charge_without_and_with_the_hole_e": [1.13, 1.2], "species'_gain_of_bader_electrons_with_the_hole": 0.93, "moment_without_and_with_the_hole_muB": [3.24, 2.49], "correction_for_the_hole's_images_already_included_eV": 2.2}}, {"line": "O 1s", "atom": "O2", "which_is": "surface O bonded to H and Si, and to Ru of the species", "atoms_like_it_with_itself": 1, "bond_lengths_ang": {"H": [0.96], "Si": [1.67], "species Ru": [2.43]}, "hydrogen_bonds": ["donated to O, 2.25 Å from the H"], "height_over_the_clean_face's_outermost_heavy_atom_ang": -1.6, "binding_energy_eV": {"r²SCAN": 538.4, "HSE06": 538.39, "PBEsol": 538.31}, "shifts": [{"from": "the substrate's own line", "eV": {"r²SCAN": 0.2, "HSE06": 0.22, "PBEsol": 0.15}, "initial-state_part_in_r²SCAN_eV": 0.26, "final-state_part_in_r²SCAN_eV": -0.06}], "in_r²SCAN": {"bader_charge_without_and_with_the_hole_e": [-1.42, -0.88], "correction_for_the_hole's_images_already_included_eV": 2.16}}, {"line": "O 1s", "atom": "O3", "which_is": "surface O bonded to Si, and to Ru of the species", "atoms_like_it_with_itself": 2, "bond_lengths_ang": {"Si": [1.6], "species Ru": [1.93]}, "height_over_the_clean_face's_outermost_heavy_atom_ang": -1.1, "binding_energy_eV": {"r²SCAN": 536.63, "HSE06": 536.59, "PBEsol": 536.76}, "shifts": [{"from": "the substrate's own line", "eV": {"r²SCAN": -1.57, "HSE06": -1.58, "PBEsol": -1.4}, "initial-state_part_in_r²SCAN_eV": -0.79, "final-state_part_in_r²SCAN_eV": -0.78}], "in_r²SCAN": {"bader_charge_without_and_with_the_hole_e": [-1.36, -0.8], "moment_without_and_with_the_hole_muB": [0.14, 0.04], "correction_for_the_hole's_images_already_included_eV": 2.21}}], "agreement_of_the_functionals": {"shifts_whose_sign_they_agree_on": 3, "shifts_whose_sign_they_disagree_on": 0, "their_mean_span": "0.41 eV, or 25% of the shifts' mean size"}, "clean_face's_top_atoms'_binding_energies_in_r²SCAN_eV": ["O bonded to H and Si, 0.0 Å deep: 537.80", "O bonded to H and Si, 0.4 Å deep: 538.92", "O bonded to 2 Si, 2.8 Å deep: 538.15"], "structure": {"about": "In Å, with z along the outward normal. The atoms with lines are numbered, and the rest of the species and the slab's nearest atoms follow.", "cell_ang": [[12.048, 0.0, 0.0], [-0.184, 12.041, 0.0], [0.0, 0.0, 21.0]], "atoms": ["Ru1 0.00 0.00 0.00", "O2 2.15 -0.37 -1.06", "O3 0.06 1.86 -0.52", "H 2.04 0.17 -1.85", "Si -1.08 2.79 -1.15", "Si 1.68 -1.97 -0.97", "O 0.45 -1.93 0.06", "O 3.00 -2.72 -0.41", "O -2.51 2.21 -0.64", "O -0.98 4.32 -0.68", "O -1.08 2.73 -2.82", "O 1.22 -2.54 -2.43", "O 2.08 -0.67 -3.94", "O 1.57 4.45 -0.78", "Si 0.76 -1.58 -3.65", "O 1.20 1.69 -3.50", "O -0.51 -0.71 -3.10", "O 5.19 -1.05 -0.23", "Si 4.58 -2.51 -0.67", "O 3.38 2.64 -1.72", "O 5.25 0.70 -2.16", "Si 0.15 2.85 -3.88", "Si 0.24 5.38 -0.79", "Si 2.25 0.86 -4.40"]}, "run_times": ["the ground state of a slab in VASP, in PBEsol and then r²SCAN and then HSE06, with its answer to a field (100 atoms): 1,274 s on 16 vCPUs (AMD EPYC).", "a core hole of a slab in VASP, in PBEsol and then r²SCAN and then HSE06, 3 runs (100 atoms): 906 to 1,146 s each on 16 vCPUs (Intel Xeon)."]}